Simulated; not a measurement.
{"formula": "SrCaZr8(PO4)12", "space_group": "P-1", "property": "Bader charges", "method": {"name": "r²SCAN, with Bader's analysis of the density", "program": "our DFT code", "known_error": "In our tests on over 100 crystals, our DFT code's and VASP's mean charges of an element differed by 0.01 e in the median, and by about 0.3 e at most, in perchlorates, where our DFT code's match a calculation with all the electrons."}, "notes": ["A Bader charge is not an oxidation state: in a salt it's usually smaller, and in an alloy it also counts how the atoms share the space.", "Our own script averages the atoms' charges, and gives any maximum of the density on a bond between two like atoms of a non-metal or metalloid to those atoms.", "The remaining notes are on the crystal's structure and ground state.", "The gap in r²SCAN is typically 20 to 30% too narrow, by our tests."], "values": {"mean_charges_e": {"Sr": 1.73, "Ca": 1.72, "Zr": 2.82, "P": 3.91, "O": -1.52}, "mean_basin_volumes_Å3": {"Sr": 18.9, "Ca": 14.3, "Zr": 10.1, "P": 2.8, "O": 17.0}}, "structure": {"cell": {"a": 8.791, "b": 9.22, "c": 15.225, "alpha": 105.99, "beta": 89.99, "gamma": 118.46}, "sites": [["Sr", "1a", 0, 0, 0], ["Ca", "1f", 0.5, 0, 0.5], ["Zr", "2i", 0.0367, 0.0743, 0.6796], ["Zr", "2i", 0.2243, 0.4496, 0.077], ["Zr", "2i", 0.2773, 0.5552, 0.4277], ["Zr", "2i", 0.4618, 0.9246, 0.8215], ["P", "2i", 0.1654, 0.7581, 0.6223], ["P", "2i", 0.2286, 0.7587, 0.9858], ["P", "2i", 0.2466, 0.7607, 0.2742], ["P", "2i", 0.2605, 0.2444, 0.2298], ["P", "2i", 0.272, 0.2426, 0.515], ["P", "2i", 0.3338, 0.242, 0.8794], ["O", "2i", 0.0119, 0.4115, 0.4041], ["O", "2i", 0.0493, 0.7377, 0.9562], ["O", "2i", 0.0874, 0.7856, 0.2733], ["O", "2i", 0.0964, 0.0872, 0.2395], ["O", "2i", 0.141, 0.9122, 0.6256], ["O", "2i", 0.1681, 0.2171, 0.5949], ["O", "2i", 0.1769, 0.09, 0.4267], ["O", "2i", 0.2021, 0.5898, 0.1996], ["O", "2i", 0.1987, 0.5938, 1.0059], ["O", "2i", 0.2223, 0.2648, 0.1362], ["O", "2i", 0.2235, 0.2634, 0.9557], ["O", "2i", 0.241, 0.215, 0.787], ["O", "2i", 0.2548, 0.7812, 0.7148], ["O", "2i", 0.2819, 0.7475, 0.5471], ["O", "2i", 0.2914, 0.7511, 0.3701], ["O", "2i", 0.3056, 0.4132, 0.5002], ["O", "2i", 0.3012, 0.4101, 0.3081], ["O", "2i", 0.3184, 0.9165, 0.0727], ["O", "2i", 0.336, 0.7824, 0.9071], ["O", "2i", 0.3545, 0.086, 0.8782], ["O", "2i", 0.4081, 0.9126, 0.2581], ["O", "2i", 0.4196, 0.2191, 0.2304], ["O", "2i", 0.4488, 0.253, 0.539], ["O", "2i", 0.4877, 0.592, 0.0984]], "relaxed_in": "r²SCAN", "starting_structure": "a calculated one from the Materials Project"}, "ground_state": {"method": "r²SCAN", "program": "our DFT code", "energy_above_hull_meV_per_atom": 1, "magnetic_order": "none"}, "notes_on_the_results": {"notes": ["The basins leave out 6% of the cell, where the density is under 0.001 electrons per bohr³."]}, "run_times": {"this_property": ["Our DFT code, r²SCAN single point with Bader charges (70 atoms, 48 k-points): 62 s on 16 vCPUs (AMD EPYC)."]}}